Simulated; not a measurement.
{"formula": "Mg7Sn", "space_group": "I4/mmm", "property": "orbital make-up of the electronic states", "method": {"name": "r²SCAN, with Löwdin's projections of the states", "program": "our DFT code", "known_error": "In our tests on 61 crystals, our DFT code and VASP agreed within 0.05 eV on a centre and 1 point on a share nine times in ten, but another choice of orbitals often changes a share by 10 to 60% of itself, and typically moves a centre by 0.1 eV, or by 0.3 for an early metal's d and 0.7 for a metal's p."}, "notes": ["Our DFT code projects the states on free atoms' orbitals, made orthogonal by Löwdin's method, and our own script averages over energy, so counts and shares are approximate.", "A shell's centre is the mean energy of the middle 80% of its filled states, over all its element's atoms, and its marks are the means around their 10% and 90% points. Its count includes its share of the bonds, so a formally empty shell has one too.", "Energies are from the Fermi level, and states are counted down to −17 eV. A shell may have gaps between its marks, so its centre is a mean and needn't be a level. Weight in a distant band can pull a mark far out, and the centre too.", "Densities of states are of both spins, and are converged to about 5%, except beside narrow peaks and in dips. Those at the Fermi level are averaged over about 0.1 eV, so beside a steep edge they take in its tail.", "These states are calculated without spin–orbit coupling, which would split Sn 5p."], "caution": "Some of these results are doubtful; see the notes after them.", "structure": {"cell": {"a": 4.476, "c": 17.97}, "sites": [["Mg", "2a", 0, 0, 0], ["Mg", "4e", 0, 0, 0.2479], ["Mg", "8g", 0, 0.5, 0.1243], ["Sn", "2b", 0, 0, 0.5]], "relaxed_in": "r²SCAN", "starting_structure": "a calculated one from the Alexandria database"}, "values": {"filled_shells": {"Sn 5s": {"electrons_per_atom": 1.8, "centre_eV": -7.55, "lower_mark_eV": -9.0, "upper_mark_eV": -3.3}, "Sn 5p": {"electrons_per_atom": 4.2, "centre_eV": -2.82, "lower_mark_eV": -5.1, "upper_mark_eV": -0.9}}, "states_at_the_fermi_level_per_eV_per_atom": 0.37, "mean_states_per_eV_per_atom_in_ranges_from_the_fermi_level": {"−1.5 to 0 eV": 0.36, "−0.3 to 0 eV": 0.35, "0 to 0.3 eV": 0.39, "0 to 1.5 eV": 0.42}, "shares_at_the_fermi_level_percent": {"Sn 5p": 10, "Sn 5s": 1, "the rest": 88}, "states_at_the_fermi_level_per_eV_per_atom_of_its_element": {"Sn 5s": 0.041, "Sn 5p": 0.3}}, "ground_state": {"method": "r²SCAN", "program": "our DFT code", "energy_above_hull_meV_per_atom": 42, "magnetic_order": "none"}, "notes_on_the_results": {"notes": ["Within 1.5 eV of the Fermi level the density of states, per eV and atom and averaged over about 0.1 eV, is highest (0.47) at +0.80 eV. Within 1.5 eV of the Fermi level it is lowest (0.34) at −0.30 eV.", "The rest of the states lies in shells that aren't named, such as most elements' outer s, or in no orbital, as between the atoms. At the Fermi level it is so large that the named shells are a poor description. Most metals' empty p shells aren't projected on, so their neighbours' counts and shares take in part of that weight."]}, "run_times": {"this_property": ["Our DFT code, r²SCAN single point with density of states (8 atoms, 8×8×8 k-mesh, 15×15×15 k-mesh for the density of states): 14 s on 16 vCPUs (AMD EPYC)."]}}